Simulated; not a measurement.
{"formula": "Ru", "space_group": "Fm-3m", "property": "optical response and colour of a metal", "method": {"name": "r²SCAN", "program": "dft", "known_error": "In our tests on 21 metals, its reflectance near 633 nm missed the measured one by 4 percentage points in the median, but by 19 to 28 in copper, TiN and AuAl₂, and in an earlier test by 38 in VN."}, "notes": ["The spectrum is that of independent particles, without local fields or spin–orbit coupling. The free electrons' damping isn't calculated, but taken as 0.1 eV. The transitions between bands are smeared by 0.1 eV, and their lifetimes, which would smooth peaks and dips, are left out.", "A reflectance is a flat surface's at normal incidence, and the colour is that of its mirror reflection in daylight. They and ε are means over polarisations. The film is free-standing and has that mean ε, and the sunlight is AM1.5G. The sphere is far smaller than the wavelength, and a value for a range is a mean over photon energy. The dip is the lowest clear local minimum from 390 to 750 nm, and its place is only rough.", "The lowest plasmon is taken as the first energy at which ε₁ rises through zero with an ε₂ under 2, or under 5 if that zero is sharp. The strongest peak of energy loss can lie far higher. Over 8 eV ε₁ often grazes zero, so the plasmon can be many eV wide, and another zero could have counted. Its energy hasn't been tested against measurement.", "The remaining notes are on the crystal's structure and ground state.", "A real form can lie above another if it is made at high pressure or temperature. DFT can also misrank two forms, as r²SCAN puts rutile above anatase, and hcp Co above bcc."], "structure": {"cell": {"a": 3.785}, "sites": [["Ru", "4a", 0, 0, 0]], "relaxed_in": "r²SCAN", "starting_structure": "a calculated one from the Alexandria database"}, "values": {"unscreened_plasma_energy_of_free_electrons_eV": 10.77, "lowest_plasmon_eV": 10.15, "interband_onset_eV": null, "reflectance_percent": {"450 nm": 77, "550 nm": 74, "633 nm": 73, "650 nm": 74}, "permittivity_at_633_nm": {"ε1": -20, "ε2": 43}, "dip_in_reflectance": {"wavelength_nm": 580, "reflectance_percent": 72}, "interband_ε2": {"0.5 eV": 39, "0.75 eV": 44, "1 eV": 54, "1.25 eV": 53, "1.5 eV": 45, "2 eV": 42, "3 eV": 23, "5 eV": 4.2}, "plasmonic_quality_−ε1/ε2_at_633_nm": 0.46, "colour_CIELAB": {"L*": 89, "a*": -1, "b*": -2, "C*": 2}, "sunlight_absorbed_by_an_opaque_piece_percent": 20, "daylight_through_a_10_nm_film_percent": 7, "absorption_of_a_small_sphere_in_water_um2_per_um3": {"400 to 700 nm": 5.7, "700 to 1350 nm": 1.8}, "mean_interband_ε2_from_800_to_2500_nm": 48}, "ground_state": {"method": "r²SCAN", "program": "dft", "energy_above_hull_meV_per_atom": 124, "magnetic_order": "none"}, "notes_on_the_results": {"notes": ["With the transitions between bands, the lowest plasmon lies at 10.15 eV, where the mean ε₁ rises through zero and ε₂, with the free electrons' part, is 1.0.", "Up to 8 eV, the mean ε₂ of the transitions between bands has a local peak of 56 at 1.1 eV. It is already over 1 at 0.3 eV, the lowest energy that is looked at, so no onset is given. A clear window, in which it stays under 1 just above the plasmon, is looked for only where the plasmon lies under 5 eV.", "The absorption of a small sphere of it in water has no strong, clear peak between 0.5 and 5 eV, but rises to 33 μm² per μm³ by 5 eV. The sphere's plasmon needs ε₁ near −3.5 and a small ε₂.", "The remaining notes are on the crystal's structure and ground state.", "Another structure of this formula, a measured one (COD 9017842) in space group P6_3/mmc, lies 122 meV per atom below the crystal."]}, "run_times": {"this_property": ["r²SCAN single point with independent-particle optics (1 atom, 16×16×16 k-mesh, 21 bands, k·p interpolation between the k-points): 15 s on 4 vCPUs (AMD EPYC)."]}}